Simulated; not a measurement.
{"formula": "K3TbY2S6", "space_group": "C2/m", "property": "electric field gradients and quadrupole couplings", "method": {"name": "r²SCAN+rVV10", "program": "our DFT code", "known_error": "In our tests on 74 crystals, 83 quadrupole couplings of various elements lay typically 10% from the measured ones, and within 25% four times in five, though small ones can be far off."}, "notes": ["The gradients are for atoms at rest. Vzz is the tensor's principal value of largest size. A coupling is the size of eQVzz/h, for the isotope's tabulated quadrupole moment Q (Stone, IAEA, INDC(NDS)-0833, 2021). A site's number counts its element's sites in the structure's order.", "Any hyperfine field from the 4f moments of Tb is left out.", "The remaining notes are on the crystal's structure and ground state.", "Tb is calculated as trivalent, with its 4f electrons held in the core, so their moment and levels are left out. Its PAW file is pslibrary's, regenerated with an added f projector that was set by agreement with VASP.", "The gap in r²SCAN+rVV10 is usually too narrow, but the 4f levels that are left out, above all Pr's and Tb's, can really lie inside a wide gap, and make the real one narrower still."], "structure": {"cell": {"a": 6.978, "b": 12.089, "c": 7.631, "beta": 107.75}, "sites": [["K", "2a", 0, 0, 0], ["K", "4g", 0, 0.3335, 0], ["Tb", "2d", 0, 0.5, 0.5], ["Y", "4h", 0, 0.1667, 0.5], ["S", "4i", 0.2341, 0, 0.7046], ["S", "8j", 0.2353, 0.3329, 0.7047]], "relaxed_in": "r²SCAN+rVV10", "starting_structure": "a calculated one from the Alexandria database"}, "values": {"sites": {"K1": {"Vzz_1e21_V_per_m2": -1.83, "asymmetry": 0.01, "Vzz_axis": "at 46° to its shortest bond (to S)", "isotope": "39K", "quadrupole_coupling_size_MHz": 2.67, "highest_NQR_line_MHz": 1.33}, "K2": {"Vzz_1e21_V_per_m2": -1.83, "asymmetry": 0.01, "Vzz_axis": "at 47° to its shortest bond (to S)", "isotope": "39K", "quadrupole_coupling_size_MHz": 2.66, "highest_NQR_line_MHz": 1.33}, "Tb": {"Vzz_1e21_V_per_m2": null}, "Y": {"Vzz_1e21_V_per_m2": 1.89, "asymmetry": 0.0}, "S1": {"Vzz_1e21_V_per_m2": -0.199, "asymmetry": 0.35, "isotope": "33S", "quadrupole_coupling_size_MHz": 0.334, "highest_NQR_line_MHz": 0.17}, "S2": {"Vzz_1e21_V_per_m2": -0.196, "asymmetry": 0.33, "isotope": "33S", "quadrupole_coupling_size_MHz": 0.329, "highest_NQR_line_MHz": 0.167}}}, "ground_state": {"method": "r²SCAN+rVV10", "program": "our DFT code", "energy_above_hull_meV_per_atom": 0, "magnetic_order_without_4f_moments": "none"}, "notes_on_the_results": {"notes": ["In 10²¹ V/m², Vzz comes out as +4.11 (asymmetry 0.00) at Tb. That isn't given as a value, since the 4f electrons are frozen as a round shell, which leaves out their own gradient."]}, "run_times": {"this_property": ["Our DFT code, r²SCAN+rVV10 single point with electric field gradients (12 atoms, 135 k-points): 14 s on 16 vCPUs (Intel Xeon)."]}}